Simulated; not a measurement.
{"formula": "MgAlTiS4", "space_group": "Imma", "property": "Bader charges", "method": {"name": "r²SCAN, with Bader's analysis of the density", "program": "our DFT code", "known_error": "In our tests on over 100 crystals, our DFT code's and VASP's mean charges of an element differed by 0.01 e in the median, and by about 0.3 e at most, in perchlorates, where our DFT code's match a calculation with all the electrons."}, "notes": ["Sites are numbered by element in the order of the structure's list, and are given only where an element's atoms differ by 0.05 e or more.", "A Bader charge is not an oxidation state: in a salt it's usually smaller, and in an alloy it also counts how the atoms share the space.", "Our own script averages the atoms' charges, and gives any maximum of the density on a bond between two like atoms of a non-metal or metalloid to those atoms.", "The remaining notes are on the crystal's structure and ground state.", "r²SCAN can choose the wrong magnetic order, or give one to a crystal that really has none."], "caution": "The crystal's structure or ground state is in some doubt; see the notes after the results.", "values": {"mean_charges_e": {"Mg": 1.68, "Al": 2.36, "Ti": 1.75, "S": -1.45}, "charges_of_unlike_sites_e": {"S1": -1.39, "S2": -1.5}, "mean_basin_volumes_Å3": {"Mg": 6.4, "Al": 4.8, "Ti": 9.9, "S": 28.9}}, "structure": {"cell": {"a": 7.211, "b": 7.231, "c": 10.476}, "sites": [["Mg", "4e", 0, 0.25, 0.6233], ["Al", "4a", 0, 0, 0], ["Ti", "4c", 0.25, 0.25, 0.25], ["S", "8h", 0, 0.0132, 0.2331], ["S", "8i", 0.226, 0.25, 0.0108]], "relaxed_in": "r²SCAN", "starting_structure": "a calculated one from the Materials Project"}, "ground_state": {"method": "r²SCAN", "program": "our DFT code", "energy_above_hull_meV_per_atom": 63, "magnetic_order": "antiferromagnetic"}, "notes_on_the_results": {"notes": ["The remaining notes are on the crystal's structure and ground state.", "Calculated moments can open a gap as narrow as this crystal's in one that is really a metal, as r²SCAN's do in TaSe₂, though a real gap may also be wider."]}, "run_times": {"this_property": ["Our DFT code, r²SCAN single point with Bader charges (14 atoms, 7×7×7 k-mesh, spin-polarised): 54 s on 16 vCPUs (AMD EPYC)."]}}